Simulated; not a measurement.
{"formula": "Pb2MnV2O8(OH)", "space_group": "P2_1/m", "property": "infrared spectrum", "method": {"name": "r²SCAN+U (U = 1.7 eV on Mn and 1 eV on V), from the harmonic vibrations at Γ and the Born charges, with those charges from Berry phases, and with the electronic permittivity in HSE06", "program": "dft", "known_error": "In our tests of r²SCAN on 200 measured infrared and Raman lines of 41 crystals, half of the frequencies were within 1.6% and nine in ten within 7%, soft ones worst, but no intensity was compared with a measurement; none of those tests was on a magnet."}, "notes": ["In our tests HSE06's electronic permittivity was 5% below the measured one in MnO, and 7 to 25% below PBEsol+U's in four oxides.", "By symmetry, the optical modes are 26Ag + 16Bg, seen in Raman spectra alone; and 18Au + 27Bu, seen in infrared spectra alone.", "Only a few kinds of bond are examined in naming a mode's motion, so it may also stretch others.", "The lines are at their harmonic, transverse frequencies, and a negative one is imaginary. Stability away from Γ wasn't calculated. Intensities are areas, averaged over directions and for a mole of the formula as it's written. A relative one has the largest as 100, and is null where symmetry forbids the line. Brackets give the direction of the field that is absorbed. Only the main shares of the kinetic energy are given.", "Harmonic stretches of bonds to H lie several per cent above the real ones.", "The values leave out spin–orbit coupling.", "The remaining notes are on the crystal's structure and ground state.", "In our tests on oxides, the gap in r²SCAN with a U missed measured ones by 0.5 eV on average, and was about as often too wide as too narrow.", "r²SCAN+U can choose the wrong magnetic order, or give one to a crystal that really has none."], "caution": "Some of these results are doubtful; see the notes after them.", "values": {"infrared_active_lines": 45, "strongest_line_cm-1": null, "as_calculated_for_the_unstable_structure": {"strongest_line_cm-1": 3071, "its_intensity_km_per_mol": 3636, "total_intensity_km_per_mol": 17670, "highest_polar_longitudinal_frequency_cm-1": 3105, "lines": [{"frequency_cm-1": -27, "symmetry": "Au (∥ b)", "relative_intensity": 1, "raman_active": false, "kinetic_energy": "Pb 60%, O 32%"}, {"frequency_cm-1": 39, "symmetry": "Ag", "relative_intensity": null, "raman_active": true, "kinetic_energy": "Pb 95%"}, {"frequency_cm-1": 42, "symmetry": "Bg", "relative_intensity": null, "raman_active": true, "kinetic_energy": "Pb 91%"}, {"frequency_cm-1": 42, "symmetry": "Bu (⊥ b)", "relative_intensity": 1, "raman_active": false, "kinetic_energy": "Pb 80%"}, {"frequency_cm-1": 42, "symmetry": "Ag", "relative_intensity": null, "raman_active": true, "kinetic_energy": "Pb 99%"}, {"frequency_cm-1": 50, "symmetry": "Au (∥ b)", "relative_intensity": 1, "raman_active": false, "kinetic_energy": "O 56%, Pb 26%"}, {"frequency_cm-1": 54, "symmetry": "Bg", "relative_intensity": null, "raman_active": true, "kinetic_energy": "Pb 94%"}, {"frequency_cm-1": 58, "symmetry": "Bu (⊥ b)", "relative_intensity": 7, "raman_active": false, "kinetic_energy": "Pb 49%, O 28%, V 16%"}, {"frequency_cm-1": 60, "symmetry": "Ag", "relative_intensity": null, "raman_active": true, "kinetic_energy": "Pb 97%"}, {"frequency_cm-1": 75, "symmetry": "Bu (⊥ b)", "relative_intensity": 2, "raman_active": false, "kinetic_energy": "O 47%, Pb 29%"}, {"frequency_cm-1": 78, "symmetry": "Ag", "relative_intensity": null, "raman_active": true, "kinetic_energy": "Pb 88%"}, {"frequency_cm-1": 79, "symmetry": "Au (∥ b)", "relative_intensity": 2, "raman_active": false, "kinetic_energy": "Pb 42%, O 36%"}, {"frequency_cm-1": 89, "symmetry": "Bu (⊥ b)", "relative_intensity": 0, "raman_active": false, "kinetic_energy": "Pb 92%"}, {"frequency_cm-1": 94, "symmetry": "Au (∥ b)", "relative_intensity": 4, "raman_active": false, "kinetic_energy": "O 64%, V 16%"}, {"frequency_cm-1": 100, "symmetry": "Bg", "relative_intensity": null, "raman_active": true, "kinetic_energy": "O 80%"}, {"frequency_cm-1": 100, "symmetry": "Ag", "relative_intensity": null, "raman_active": true, "kinetic_energy": "O 60%, V 35%"}, {"frequency_cm-1": 102, "symmetry": "Bu (⊥ b)", "relative_intensity": 17, "raman_active": false, "kinetic_energy": "O 52%, Pb 28%"}, {"frequency_cm-1": 131, "symmetry": "Ag", "relative_intensity": null, "raman_active": true, "kinetic_energy": "O 82%"}, {"frequency_cm-1": 133, "symmetry": "Au (∥ b)", "relative_intensity": 0, "raman_active": false, "kinetic_energy": "O 54%, Mn 37%"}, {"frequency_cm-1": 136, "symmetry": "Bg", "relative_intensity": null, "raman_active": true, "kinetic_energy": "O 62%, V 37%"}, {"frequency_cm-1": 148, "symmetry": "Bu (⊥ b)", "relative_intensity": 0, "raman_active": false, "kinetic_energy": "V 47%, O 42%"}, {"frequency_cm-1": 149, "symmetry": "Ag", "relative_intensity": null, "raman_active": true, "kinetic_energy": "O 61%, V 37%"}, {"frequency_cm-1": 157, "symmetry": "Bg", "relative_intensity": null, "raman_active": true, "kinetic_energy": "O 70%, V 29%"}, {"frequency_cm-1": 159, "symmetry": "Ag", "relative_intensity": null, "raman_active": true, "kinetic_energy": "O 66%, V 32%"}, {"frequency_cm-1": 170, "symmetry": "Au (∥ b)", "relative_intensity": 3, "raman_active": false, "kinetic_energy": "O 95%"}, {"frequency_cm-1": 177, "symmetry": "Ag", "relative_intensity": null, "raman_active": true, "kinetic_energy": "O 66%, V 31%"}, {"frequency_cm-1": 178, "symmetry": "Bu (⊥ b)", "relative_intensity": 0, "raman_active": false, "kinetic_energy": "O 87%"}, {"frequency_cm-1": 188, "symmetry": "Au (∥ b)", "relative_intensity": 2, "raman_active": false, "kinetic_energy": "Mn 72%, O 26%"}, {"frequency_cm-1": 193, "symmetry": "Bg", "relative_intensity": null, "raman_active": true, "kinetic_energy": "O 93%"}, {"frequency_cm-1": 210, "symmetry": "Bg", "relative_intensity": null, "raman_active": true, "kinetic_energy": "O 90%"}, {"frequency_cm-1": 213, "symmetry": "Ag", "relative_intensity": null, "raman_active": true, "kinetic_energy": "O 72%, V 28%"}, {"frequency_cm-1": 213, "symmetry": "Bu (⊥ b)", "relative_intensity": 4, "raman_active": false, "kinetic_energy": "O 56%, V 28%"}, {"frequency_cm-1": 221, "symmetry": "Bu (⊥ b)", "relative_intensity": 3, "raman_active": false, "kinetic_energy": "O 57%, Mn 23%, V 19%"}, {"frequency_cm-1": 232, "symmetry": "Au (∥ b)", "relative_intensity": 0, "raman_active": false, "kinetic_energy": "O 54%, Mn 33%"}, {"frequency_cm-1": 236, "symmetry": "Au (∥ b)", "relative_intensity": 4, "raman_active": false, "kinetic_energy": "O 63%, Mn 23%"}, {"frequency_cm-1": 242, "symmetry": "Bg", "relative_intensity": null, "raman_active": true, "kinetic_energy": "O 97%"}, {"frequency_cm-1": 245, "symmetry": "Bu (⊥ b)", "relative_intensity": 3, "raman_active": false, "kinetic_energy": "O 50%, Mn 35%"}, {"frequency_cm-1": 267, "symmetry": "Au (∥ b)", "relative_intensity": 0, "raman_active": false, "kinetic_energy": "O 61%, Mn 26%"}, {"frequency_cm-1": 269, "symmetry": "Ag", "relative_intensity": null, "raman_active": true, "kinetic_energy": "O 84%"}, {"frequency_cm-1": 293, "symmetry": "Bu (⊥ b)", "relative_intensity": 5, "raman_active": false, "kinetic_energy": "Mn 57%, O 38%"}, {"frequency_cm-1": 308, "symmetry": "Bg", "relative_intensity": null, "raman_active": true, "kinetic_energy": "O 96%"}, {"frequency_cm-1": 312, "symmetry": "Au (∥ b)", "relative_intensity": 0, "raman_active": false, "kinetic_energy": "O 86%"}, {"frequency_cm-1": 312, "symmetry": "Ag", "relative_intensity": null, "raman_active": true, "kinetic_energy": "O 92%"}, {"frequency_cm-1": 316, "symmetry": "Au (∥ b)", "relative_intensity": 0, "raman_active": false, "kinetic_energy": "O 94%"}, {"frequency_cm-1": 325, "symmetry": "Bu (⊥ b)", "relative_intensity": 3, "raman_active": false, "kinetic_energy": "O 88%"}, {"frequency_cm-1": 331, "symmetry": "Bg", "relative_intensity": null, "raman_active": true, "kinetic_energy": "O 96%"}, {"frequency_cm-1": 333, "symmetry": "Bu (⊥ b)", "relative_intensity": 0, "raman_active": false, "kinetic_energy": "O 76%"}, {"frequency_cm-1": 339, "symmetry": "Ag", "relative_intensity": null, "raman_active": true, "kinetic_energy": "O 93%"}, {"frequency_cm-1": 350, "symmetry": "Bg", "relative_intensity": null, "raman_active": true, "kinetic_energy": "O 90%"}, {"frequency_cm-1": 353, "symmetry": "Bu (⊥ b)", "relative_intensity": 1, "raman_active": false, "kinetic_energy": "O 81%"}, {"frequency_cm-1": 355, "symmetry": "Ag", "relative_intensity": null, "raman_active": true, "kinetic_energy": "O 82%, V 17%"}, {"frequency_cm-1": 363, "symmetry": "Bu (⊥ b)", "relative_intensity": 2, "raman_active": false, "kinetic_energy": "O 88%"}, {"frequency_cm-1": 366, "symmetry": "Au (∥ b)", "relative_intensity": 2, "raman_active": false, "kinetic_energy": "O 89%"}, {"frequency_cm-1": 369, "symmetry": "Bg", "relative_intensity": null, "raman_active": true, "kinetic_energy": "O 93%"}, {"frequency_cm-1": 369, "symmetry": "Ag", "relative_intensity": null, "raman_active": true, "kinetic_energy": "O 80%, V 19%"}, {"frequency_cm-1": 378, "symmetry": "Bu (⊥ b)", "relative_intensity": 3, "raman_active": false, "kinetic_energy": "O 78%"}, {"frequency_cm-1": 401, "symmetry": "Ag", "relative_intensity": null, "raman_active": true, "kinetic_energy": "O 91%"}, {"frequency_cm-1": 402, "symmetry": "Bu (⊥ b)", "relative_intensity": 0, "raman_active": false, "kinetic_energy": "O 77%, V 20%"}, {"frequency_cm-1": 444, "symmetry": "Ag", "relative_intensity": null, "raman_active": true, "kinetic_energy": "O 92%", "motion": "shifts OH groups"}, {"frequency_cm-1": 457, "symmetry": "Ag", "relative_intensity": null, "raman_active": true, "kinetic_energy": "O 92%"}, {"frequency_cm-1": 466, "symmetry": "Au (∥ b)", "relative_intensity": 11, "raman_active": false, "kinetic_energy": "O 72%, Mn 24%", "motion": "shifts OH groups"}, {"frequency_cm-1": 490, "symmetry": "Bg", "relative_intensity": null, "raman_active": true, "kinetic_energy": "O 82%, V 17%"}, {"frequency_cm-1": 504, "symmetry": "Bu (⊥ b)", "relative_intensity": 13, "raman_active": false, "kinetic_energy": "O 67%, Mn 31%"}, {"frequency_cm-1": 504, "symmetry": "Au (∥ b)", "relative_intensity": 0, "raman_active": false, "kinetic_energy": "O 63%, Mn 30%"}, {"frequency_cm-1": 541, "symmetry": "Bu (⊥ b)", "relative_intensity": 4, "raman_active": false, "kinetic_energy": "O 62%, Mn 34%", "motion": "shifts OH groups"}, {"frequency_cm-1": 696, "symmetry": "Au (∥ b)", "relative_intensity": 50, "raman_active": false, "kinetic_energy": "O 66%, V 34%", "motion": "stretches V–O"}, {"frequency_cm-1": 733, "symmetry": "Bg", "relative_intensity": null, "raman_active": true, "kinetic_energy": "O 63%, V 36%", "motion": "stretches V–O"}, {"frequency_cm-1": 736, "symmetry": "Bu (⊥ b)", "relative_intensity": 98, "raman_active": false, "kinetic_energy": "O 67%, V 33%", "motion": "stretches V–O"}, {"frequency_cm-1": 742, "symmetry": "Au (∥ b)", "relative_intensity": 33, "raman_active": false, "kinetic_energy": "O 64%, V 35%", "motion": "stretches V–O"}, {"frequency_cm-1": 750, "symmetry": "Ag", "relative_intensity": null, "raman_active": true, "kinetic_energy": "O 66%, V 34%", "motion": "stretches V–O"}, {"frequency_cm-1": 753, "symmetry": "Bg", "relative_intensity": null, "raman_active": true, "kinetic_energy": "O 72%, V 28%", "motion": "stretches V–O"}, {"frequency_cm-1": 789, "symmetry": "Bu (⊥ b)", "relative_intensity": 25, "raman_active": false, "kinetic_energy": "O 73%, V 26%", "motion": "stretches V–O"}, {"frequency_cm-1": 793, "symmetry": "Bu (⊥ b)", "relative_intensity": 17, "raman_active": false, "kinetic_energy": "O 78%, V 22%", "motion": "stretches V–O"}, {"frequency_cm-1": 808, "symmetry": "Ag", "relative_intensity": null, "raman_active": true, "kinetic_energy": "O 78%, V 22%", "motion": "stretches V–O"}, {"frequency_cm-1": 827, "symmetry": "Ag", "relative_intensity": null, "raman_active": true, "kinetic_energy": "O 80%, V 20%", "motion": "stretches V–O"}, {"frequency_cm-1": 845, "symmetry": "Bu (⊥ b)", "relative_intensity": 31, "raman_active": false, "kinetic_energy": "O 68%, V 30%", "motion": "stretches V–O"}, {"frequency_cm-1": 848, "symmetry": "Ag", "relative_intensity": null, "raman_active": true, "kinetic_energy": "O 78%, V 22%", "motion": "stretches V–O"}, {"frequency_cm-1": 860, "symmetry": "Ag", "relative_intensity": null, "raman_active": true, "kinetic_energy": "O 82%, V 18%", "motion": "stretches V–O"}, {"frequency_cm-1": 865, "symmetry": "Bu (⊥ b)", "relative_intensity": 9, "raman_active": false, "kinetic_energy": "O 85%", "motion": "stretches V–O"}, {"frequency_cm-1": 900, "symmetry": "Ag", "relative_intensity": null, "raman_active": true, "kinetic_energy": "O 76%, V 21%", "motion": "stretches V–O"}, {"frequency_cm-1": 901, "symmetry": "Bu (⊥ b)", "relative_intensity": 13, "raman_active": false, "kinetic_energy": "O 83%", "motion": "stretches V–O"}, {"frequency_cm-1": 967, "symmetry": "Ag", "relative_intensity": null, "raman_active": true, "kinetic_energy": "H 91%", "motion": "turns OH groups"}, {"frequency_cm-1": 973, "symmetry": "Bu (⊥ b)", "relative_intensity": 5, "raman_active": false, "kinetic_energy": "H 88%", "motion": "turns OH groups"}, {"frequency_cm-1": 1099, "symmetry": "Bg", "relative_intensity": null, "raman_active": true, "kinetic_energy": "H 95%", "motion": "turns OH groups"}, {"frequency_cm-1": 1107, "symmetry": "Au (∥ b)", "relative_intensity": 2, "raman_active": false, "kinetic_energy": "H 93%", "motion": "turns OH groups"}, {"frequency_cm-1": 3071, "symmetry": "Bu (⊥ b)", "relative_intensity": 100, "raman_active": false, "kinetic_energy": "H 93%", "motion": "stretches O–H"}, {"frequency_cm-1": 3083, "symmetry": "Ag", "relative_intensity": null, "raman_active": true, "kinetic_energy": "H 93%", "motion": "stretches O–H"}]}}, "structure": {"cell": {"a": 7.692, "b": 6.221, "c": 8.684, "beta": 110.64}, "sites": [["Pb", "2e", 0.2791, 0.25, 0.7498], ["Pb", "2e", 0.6646, 0.25, 0.577], ["Mn", "2a", 0, 0, 0], ["V", "2e", 0.0357, 0.25, 0.3356], ["V", "2e", 0.4488, 0.25, 0.1736], ["O", "2e", 0.2123, 0.25, 0.0661], ["O", "2e", 0.263, 0.25, 0.4536], ["O", "2e", 0.5523, 0.25, 0.0321], ["O", "2e", 0.8348, 0.25, 0.9248], ["O", "2e", 0.916, 0.25, 0.4622], ["O", "4f", 0.0187, 0.5178, 0.7872], ["O", "4f", 0.4835, 0.5289, 0.6984], ["H", "2e", 0.7349, 0.25, 0.9731]], "relaxed_in": "r²SCAN+U (U = 1.7 eV on Mn and 1 eV on V)", "starting_structure": "a measured one from the Crystallography Open Database"}, "ground_state": {"method": "r²SCAN+U", "program": "dft", "energy_above_hull_meV_per_atom": 0, "magnetic_order": "ferromagnetic", "kind_of_order_is_decided_in_this_method": false}, "notes_on_the_results": {"notes": ["The second strongest line, at 736 cm⁻¹, is 98% as strong as the strongest, so a small error could make them change places. No line or strength counts as a value, since the structure is unstable.", "The Born charges, as means over directions and each element's atoms, are 3.68 for Pb, 3.59 for Mn, 4.03 for V, −2.20 for O and 0.80 for H. A line's dipole needn't follow from the mean Born charges, since their principal values run from 3.12 to 4.58 for Pb, from 2.87 to 4.72 for Mn, from −4.39 to −0.69 for O and from 0.21 to 1.93 for H.", "An imaginary frequency means that in r²SCAN+U the crystal would distort along that vibration. Moving the atoms along the vibration at 27i cm⁻¹ would lower the space group to P2_1.", "The remaining notes are on the crystal's structure and ground state.", "The magnetic order is undecided, since the lowest states are too close to rank with confidence."]}, "run_times": {"this_property": ["r²SCAN+U finite-difference Γ-point phonons with their ground state, 2 runs (30 atoms, spin-polarised): 42 min (60 k-points) and 2.0 h (240 k-points) on 16 vCPUs (Intel Xeon).", "r²SCAN+U single point with Berry-phase polarisation, 56 runs (30 atoms, 150 k-points, spin-polarised): 51 s to 3.2 min each on 16 vCPUs (Intel Xeon), summing to 1.8 h.", "HSE06 single point (30 atoms, 24 k-points, spin-polarised): 7.7 min on 16 vCPUs (Intel Xeon).", "HSE06 DFPT permittivity and Born charges with their ground state (30 atoms, 24 k-points, further k-points of its own for the field's response, spin-polarised): 16 min on 32 vCPUs (Intel Xeon).", "Together these used 84 vCPU-hours."]}}